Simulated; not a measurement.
{"formula": "HfNb2Al4", "space_group": "I4/mmm", "property": "relaxed structure and formation energy", "method": {"name": "r²SCAN", "program": "dft", "known_error": "On alloys and other crystals with few anions or none in our tests, it missed measured formation enthalpies by 0.05 eV per atom and volumes by 1.5% on average. Its competing phases and elements may have used any of our builds. Put on one zero, their energies agreed within 0.13 meV per atom in nine of ten, but about one magnetic run in fifty ended in another state."}, "notes": ["A learned potential took the relaxation's first steps, and DFT finished it. No distortion of lower symmetry was looked for, except any that an order of spins or orbitals brings, so the crystal may be unstable against one.", "The values with spin–orbit coupling rest on a further run, with no atom moved. All the others leave it out.", "The hull is built from a list of measured and predicted phases of these elements, in the same method. Most of those were relaxed by a learned potential and then loosely by DFT, which in a few left the potential's cell as it was.", "In our tests the cohesive energies of 22 transition metals missed by 0.4 eV per atom on average, and a compound carries its elements' errors in proportion.", "The states at the Fermi level are averaged over about 0.1 eV.", "The formation energy is relative to hcp Hf, bcc Nb and fcc Al.", "Our list of phases has no other structure of this formula, so none was compared."], "structure": {"cell": {"a": 6.706, "c": 5.411}, "sites": [["Hf", "2a", 0, 0, 0], ["Nb", "4d", 0, 0.5, 0.25], ["Al", "8h", 0.3049, 0.3049, 0]], "relaxed_in": "r²SCAN", "before_relaxation": {"source": "a calculated one from the Alexandria database", "space_group": "I4/mmm", "cell": {"a": 6.716, "c": 5.464}, "sites": [["Hf", "2a", 0, 0, 0], ["Nb", "4d", 0, 0.5, 0.25], ["Al", "8h", 0.3044, 0.3044, 0]]}}, "values": {"formation_energy_eV_per_atom": -0.414, "energy_above_hull_meV_per_atom": 52, "cohesive_energy_eV_per_atom": 5.21, "band_gap_eV": 0.0, "states_at_fermi_level_per_eV_per_atom": 0.23, "unenhanced_sommerfeld_coefficient_mJ_per_K2_per_mol_of_atoms": 0.55, "density_g_per_cm3": 6.45, "volume_Å3_per_atom": 17.38, "magnetic_order": "none", "formation_energy_with_spin_orbit_eV_per_atom": -0.414, "band_gap_with_spin_orbit_eV": 0.0, "states_at_fermi_level_with_spin_orbit_per_eV_per_atom": 0.22, "dimensions_of_bonding": 3, "is_polar": false, "nearest_neighbours_Å": {"Al–Al": 2.62, "Nb–Nb": 2.71, "Hf–Al": 2.89}, "neighbours": {"Hf": "12 Al (4 at 2.89 and 8 at 3.28 Å) and 8 Nb at 3.62 Å", "Nb": "2 Nb at 2.71 Å, 8 Al at 2.78 Å and 4 Hf at 3.62 Å", "Al": "4 Al (2 at 2.62 and 2 at 2.90 Å), 4 Nb at 2.78 Å and 3 Hf (1 at 2.89 and 2 at 3.28 Å)"}, "lowest_mixture_of_other_formulas": [{"formula": "Hf2Nb2Al3", "space_group": "P6/mmm", "share_of_atoms": 0.5, "formation_energy_eV_per_atom": -0.462, "structure_is_by_analogy": true}, {"formula": "NbAl3", "space_group": "I4/mmm", "share_of_atoms": 0.457, "formation_energy_eV_per_atom": -0.481, "structure_is_from": "the Materials Project"}, {"formula": "Nb2Al", "space_group": "P4_2/mnm", "share_of_atoms": 0.043, "formation_energy_eV_per_atom": -0.349, "structure_is_from": "the Materials Project"}], "energy_above_that_mixture_meV_per_atom": 52}, "notes_on_the_results": {"notes": ["No lower state came from starting with parallel or opposed spins.", "It has no gap, as the valence and conduction bands overlap, by at least 0.36 eV.", "With spin–orbit coupling it has no gap, as the valence and conduction bands overlap by at least 0.26 eV. Without it there is none, as they overlap by at least 0.36 eV. The two overlaps come from different k-points, so a change in them needn't all be the coupling's."]}, "run_times": {"relaxation_and_ground_state": ["The learned potential PET-MAD, first guess at the structure, which DFT may not use (7 atoms): 13 s on 4 vCPUs (AMD EPYC).", "r²SCAN single point, 8 runs: from 7 s (7 atoms, 256 k-points, light settings) to 25 s (14 atoms, 128 k-points, spin-polarised, light settings) on 4 vCPUs (AMD EPYC), summing to 93 s.", "r²SCAN single point (14 atoms, 128 k-points, spin-polarised, light settings): 9 s on 16 vCPUs (AMD EPYC).", "r²SCAN relaxation (7 atoms, 7×7×7 k-mesh, 5 steps): 11 s on 4 vCPUs (AMD EPYC).", "r²SCAN single point with band energies, 3 runs (7 atoms, 360 k-points): from 7 s (bands at 37 k-points) to 11 s (bands at 29 k-points) on 4 vCPUs (AMD EPYC), summing to 28 s.", "r²SCAN single point with band energies (7 atoms, 360 k-points, bands at 572 k-points): 11 s on 16 vCPUs (AMD EPYC).", "r²SCAN single point with density of states (7 atoms, 6×6×6 k-mesh, 12×12×12 k-mesh for the density of states): 11 s on 4 vCPUs (AMD EPYC).", "r²SCAN+SOC single point with density of states (7 atoms, 6×6×6 k-mesh, 12×12×12 k-mesh for the density of states): 14 s on 16 vCPUs (AMD EPYC).", "r²SCAN+SOC single point with band energies (7 atoms, 6×6×6 k-mesh, bands at 11 k-points): 13 s on 4 vCPUs (AMD EPYC).", "Together these used 20 vCPU-minutes."]}}